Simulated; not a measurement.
{"formula": "CsReO2F4", "space_group": "P-42_1m", "property": "electric field gradients and quadrupole couplings", "method": {"name": "r²SCAN+rVV10", "program": "dft", "known_error": "In our tests on 74 crystals, 83 quadrupole couplings of various elements lay typically 10% from the measured ones, and within 25% four times in five, though small ones can be far off."}, "notes": ["The gradients are for atoms at rest. Vzz is the tensor's principal value of largest size. A coupling is the size of eQVzz/h, for the isotope's tabulated quadrupole moment Q (Stone, IAEA, INDC(NDS)-0833, 2021). A site's number counts its element's sites in the structure's order. The gradients are calculated with harder PAW data than usual, which can change the gradients at elements other than Re by about a tenth.", "Spin–orbit coupling is left out, which can move the gradients at and beside Re. In our tests it moved some heavy elements' by next to nothing, and Bi's in Bi₂Se₃ by over half.", "The remaining notes are on the crystal's structure and ground state.", "The gap of a halide in r²SCAN+rVV10 is typically 25 to 35% too narrow, by our tests.", "With spin–orbit coupling a gap in r²SCAN+rVV10 is usually too narrow, so it needn't be nearer the real one than the gap without."], "caution": "The crystal's structure or ground state is in some doubt; see the notes after the results.", "values": {"sites": {"Cs": {"Vzz_1e21_V_per_m2": 8.92, "asymmetry": 0.68, "isotope": "133Cs", "quadrupole_coupling_size_MHz": 0.74, "highest_NQR_line_MHz": 0.151}, "Re": {"Vzz_1e21_V_per_m2": 28.8, "asymmetry": 0.62, "Vzz_axis": "at right angles to c (towards a neighbouring F)", "isotope": "187Re", "quadrupole_coupling_size_MHz": 1349, "highest_NQR_line_MHz": 380}, "O": {"Vzz_1e21_V_per_m2": 7.57, "asymmetry": 0.3, "isotope": "17O", "quadrupole_coupling_size_MHz": 4.69, "highest_NQR_line_MHz": 1.38}, "F1": {"Vzz_1e21_V_per_m2": 8.04, "asymmetry": 0.34}, "F2": {"Vzz_1e21_V_per_m2": 12.2, "asymmetry": 0.03}}}, "structure": {"cell": {"a": 6.519, "c": 8.426}, "sites": [["Cs", "2c", 0, 0.5, 0.1951], ["Re", "2c", 0, 0.5, 0.6956], ["O", "4e", 0.1428, 0.6428, 0.5682], ["F", "4e", 0.1368, 0.6368, 0.8753], ["F", "4e", 0.3001, 0.8001, 0.2696]], "relaxed_in": "r²SCAN+rVV10", "starting_structure": "a calculated one, made by putting other elements into a structure from the Materials Project or the Crystallography Open Database and relaxing it with the learned potential PET-OMat"}, "ground_state": {"method": "r²SCAN+rVV10", "program": "dft", "energy_above_hull_meV_per_atom": 55, "magnetic_order": "none"}, "notes_on_the_results": {"notes": ["By Löwdin's projections, Re's d orbitals hold 4.34 electrons, and dxy + dx²−y² − (dxz + dyz)/2 − dz² is +0.15, with z along the axis of Vzz. These counts move charge from anions to cations, so they compare only between sites with like neighbours, and to about 0.03 electron. A positive imbalance makes Vzz more positive, but uneven p orbitals, which aren't counted, often outweigh it.", "The remaining notes are on the crystal's structure and ground state.", "The crystal's relaxation moved far from the starting structure.", "The crystal's strongest bonds, judged by their lengths, formed layers before its relaxation, and now form a three-dimensional network.", "The crystal lies 55 meV per atom above another structure of this formula, one built by analogy with a form of CsReO₂Cl₄, in space group P2_1/c."]}, "run_times": {"this_property": ["r²SCAN+rVV10 single point with electric field gradients (16 atoms, 96 k-points, 800 eV cutoff): 79 s on 4 vCPUs (AMD EPYC).", "r²SCAN+rVV10 single point (16 atoms, 96 k-points): 19 s on 4 vCPUs (AMD EPYC).", "Together these used 6.5 vCPU-minutes."]}}